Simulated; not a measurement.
{"formula": "ZnMnGa4S8", "space_group": "P-4", "property": "electric field gradients and quadrupole couplings", "method": {"name": "r²SCAN", "program": "dft", "known_error": "In our tests on 74 crystals, none a known magnet or with a U, 83 quadrupole couplings lay typically 10% from the measured ones, but small ones can be far off, and in four salts with nearly degenerate d orbitals Fe's Mössbauer splittings were mostly 1.6 to 3 times too large."}, "notes": ["The gradients are for atoms at rest. Vzz is the tensor's principal value of largest size. A coupling is the size of eQVzz/h, for the isotope's tabulated quadrupole moment Q (Stone, IAEA, INDC(NDS)-0833, 2021). A site's number counts its element's sites in the structure's order.", "The gradients are those of the magnetic state, whose order, uneven filling of the orbitals or slight distortion can give a site a gradient or an asymmetry that the structure's symmetry forbids. Where it makes a site's atoms differ, the largest is given. An NQR line leaves out the hyperfine field of that order, which would split it.", "The remaining notes are on the crystal's structure and ground state.", "r²SCAN can choose the wrong magnetic order, or give one to a crystal that really has none."], "caution": "The crystal's structure or ground state is in some doubt; see the notes after the results.", "structure": {"cell": {"a": 5.377, "c": 10.355}, "sites": [["Zn", "1a", 0, 0, 0], ["Mn", "1d", 0.5, 0.5, 0.5], ["Ga", "1b", 0, 0, 0.5], ["Ga", "1c", 0.5, 0.5, 0], ["Ga", "2g", 0, 0.5, 0.2478], ["S", "4h", 0.2385, 0.2426, 0.6324], ["S", "4h", 0.2523, 0.7421, 0.8712]], "relaxed_in": "r²SCAN", "starting_structure": "a calculated one, made by putting other elements into a structure from the Materials Project or the Crystallography Open Database and relaxing it with the learned potential PET-OMat"}, "values": {"sites": {"Zn": {"Vzz_1e21_V_per_m2": 1.42, "asymmetry": 0.0, "isotope": "67Zn", "quadrupole_coupling_size_MHz": 4.19, "highest_NQR_line_MHz": 1.26}, "Mn": {"Vzz_1e21_V_per_m2": 1.24, "asymmetry": 0.01, "isotope": "55Mn", "quadrupole_coupling_size_MHz": 9.9, "highest_NQR_line_MHz": 2.97}, "Ga1": {"Vzz_1e21_V_per_m2": -0.77, "asymmetry": 0.03, "Vzz_axis": "along c", "isotope": "69Ga", "quadrupole_coupling_size_MHz": 3.18, "highest_NQR_line_MHz": 1.59}, "Ga2": {"Vzz_1e21_V_per_m2": 0.53, "asymmetry": 0.0, "Vzz_axis": "along c", "isotope": "69Ga", "quadrupole_coupling_size_MHz": 2.2, "highest_NQR_line_MHz": 1.1}, "Ga3": {"Vzz_1e21_V_per_m2": 0.5, "asymmetry": 0.54, "Vzz_axis": "at right angles to c", "isotope": "69Ga", "quadrupole_coupling_size_MHz": 2.06, "highest_NQR_line_MHz": 1.08}, "S1": {"Vzz_1e21_V_per_m2": -9.73, "asymmetry": 0.79, "isotope": "33S", "quadrupole_coupling_size_MHz": 16.3, "highest_NQR_line_MHz": 8.96}, "S2": {"Vzz_1e21_V_per_m2": -10.2, "asymmetry": 0.45, "isotope": "33S", "quadrupole_coupling_size_MHz": 17.0, "highest_NQR_line_MHz": 8.8}}}, "ground_state": {"method": "r²SCAN", "program": "dft", "energy_above_hull_meV_per_atom": 1, "magnetic_order": "antiferromagnetic"}, "notes_on_the_results": {"notes": ["By Löwdin's projections, Ga1's p orbital along the axis of Vzz holds 0.56 electrons, and the two across it 0.57 each on average; Ga2's p orbital along the axis of Vzz holds 0.54 electrons, and the two across it 0.57 each on average; Ga3's p orbital along the axis of Vzz holds 0.56 electrons, and the two across it 0.57 each on average. These counts move charge from anions to cations, so they compare only between sites with like neighbours, and to about 0.03 electron. In our tests an imbalance of under 0.2 electron followed the gradient poorly.", "The remaining notes are on the crystal's structure and ground state.", "Without a U, the gap in r²SCAN of a compound with moments on an open d shell can be several times too narrow."]}, "run_times": {"this_property": ["r²SCAN single point with electric field gradients (28 atoms, 64 k-points, spin-polarised): 46 s on 16 vCPUs (AMD EPYC).", "r²SCAN single point (28 atoms, 64 k-points, spin-polarised): 59 s on 16 vCPUs (AMD EPYC).", "Together these used 28 vCPU-minutes."]}}